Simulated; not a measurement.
{"formula": "CrF3", "space_group": "R-3c", "property": "relaxed structure and ground state", "method": {"name": "rVV10", "program": "VASP 6.6.1", "in_general": "The crystal is relaxed with density functional theory in VASP, a plane-wave PAW code, using rVV10, a nonlocal van der Waals functional, with spin. DFT starts from a learned potential's guess (PET-MAD or PET-OMat) where that lies near the starting structure, and from the starting structure too where the guess goes far. A few collinear magnetic orders are tried wherever a moment survives, and the relaxation keeps the starting symmetry unless such an order lowers it. All this is at 0 K, for perfectly ordered crystals, without zero-point energy, spin–orbit coupling or a Hubbard U. VASP gives the energies, forces and stresses, and our own optimiser moves the atoms and the cell, with the stress corrected for the finite cutoff.", "caveats": ["This functional's exchange is a GGA's, which makes a magnetic insulator's gap far too narrow, or closes it. In our test rev-vdW-DF2 gave NiCl₂ 1.0 eV, where HSE06 gave 4.2."]}, "notes": ["This functional's exchange is a GGA's, which makes a magnetic insulator's gap far too narrow, or closes it. In our test rev-vdW-DF2 gave NiCl₂ 1.0 eV, where HSE06 gave 4.2."], "values": {"volume_Å3_per_atom": 11.74, "density_g_per_cm3": 3.85, "formation_energy_eV_per_atom": -2.801, "band_gap_eV": 1.89, "least_direct_gap_eV": 1.92, "magnetic_order": "antiferromagnetic", "net_spin_moment_μB_per_formula_unit": 0.0, "largest_atomic_spin_moment_μB": 2.31}, "structure": {"cell": {"a": 4.927, "c": 13.407}, "sites": [["Cr", "6b", 0, 0, 0], ["F", "18e", 0.3633, 0, 0.25]], "relaxed_in": "rVV10", "starting_structure": "a measured one from the Crystallography Open Database", "before_relaxation": {"space_group": "R-3c", "cell": {"a": 4.986, "c": 13.214}, "sites": [["Cr", "6b", 0, 0, 0], ["F", "18e", 0.3847, 0, 0.25]]}}, "measured": ["Measured at an unlisted temperature: a = 4.986 Å and c = 13.214 Å (Acta Crystallographica B, 2004; COD 2102652). The relaxed volume is 0.9% smaller. In the measured cell, the relaxed fractional coordinates put every atom within 0.11 Å of its measured place."], "notes_on_the_results": {"notes": ["Relaxed CrF₃: space group R-3c, 8 atoms in the primitive cell, 11.74 Å³ per atom, 3.85 g/cm³", "Neighbours: Cr has 6 F at 1.93 Å [CrF₆ octahedron]. F has 2 Cr at 1.93 Å (139° apart). The shortest Cr–Cr distance is 3.62 Å.", "Formation energy: −2.801 eV per atom, from antiferromagnetic bcc Cr (space group Im-3m) and F₂ molecules.", "Magnetism: antiferromagnetic, with no net moment. Spins are opposed in all of the Cr–Cr pairs at 3.62 Å and in none at 4.93 Å. The spins form alternating (001) layers, 2.2 Å apart. The moments within atomic spheres, whose radii are about 0.4 of each atom's shortest bond and so grow with it, are Cr ±2.31 μB.", "This is the lowest state found from eight collinear starts. On the structure relaxed from parallel spins, rougher runs with fewer k-points give the states these energies in meV per Cr, by the share of Cr–Cr pairs that are opposed: this order (all at 3.61 Å and none at 4.91 Å), −12.5; 5/6 at 3.61 Å and 1/3 at 4.91 Å, −10.9; 2/3 at 3.61 Å and 2/3 at 4.91 Å, −8.8; half at 3.61 Å and none at 4.91 Å, −5.6; parallel, 0. With each relaxed and with the full k-points, this state lies 13.7 meV per Cr below parallel spins. In the rougher runs, another order has nearly this one's energy, and a gap in rVV10 that is about 0.4 eV narrower. The list leaves out further states, from −5.5 up.", "Band gap (rVV10): 1.89 eV, indirect, from the zone-boundary point k = (0.5, 0, 0.5) to a point near k = (0, 0.2, 0.35). The least direct gap is 1.92 eV, at the zone-boundary point k = (0, 0.5, 1). Here k is in the reciprocal axes of the conventional cell."]}, "run_times": {"this_calculation": ["The learned potential PET-OMat, first guess at the structure, which DFT may not use (8 atoms): 12 s on 4 vCPUs (Intel Xeon).", "VASP, rVV10 single point, 6 runs (8 atoms): from 24 s (4×4×4 k-mesh, spin-polarised, light settings) to 2.3 min (6×6×6 k-mesh, spin-polarised) on 16 vCPUs, summing to 5.9 min.", "VASP, rVV10 single point, 5 runs (spin-polarised, light settings): from 40 s (16 atoms, 32 k-points) to 2.9 min (32 atoms, 16 k-points) on 32 vCPUs, summing to 6.4 min.", "The learned potential PET-OMat, finite-difference Hessian to precondition DFT's relaxation, 2 runs (8 atoms): 10 s each on 4 vCPUs (AMD EPYC).", "VASP, rVV10 relaxation, 2 runs (8 atoms, 4×4×4 k-mesh, spin-polarised): 2.5 min (5 steps) and 3.1 min (3 steps) on 16 vCPUs.", "VASP, rVV10 single point with band energies (8 atoms, 6×6×6 k-mesh, bands at 259 k-points, spin-polarised): 3.2 min on 16 vCPUs (AMD EPYC).", "Together these used 7.4 vCPU-hours."]}}